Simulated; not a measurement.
{"formula": "Mn3Pd2Pt3", "space_group": "Cmmm", "property": "plasma frequency and Fermi velocity", "method": {"name": "r²SCAN", "program": "The DFT code and BoltzTraP2 26.3.1", "known_error": "In our tests on 28 metals, its plasma frequencies missed the measured ones by 13% in the median and were mostly too high, most of all in the magnets Fe and FeSn, at 1.7 and 2.6 times the measured."}, "notes": ["BoltzTraP2 interpolated the bands from 723 irreducible k-points. The sums over the Fermi surface are at 300 K, without spin–orbit coupling. The plasma frequency is Drude's, unscreened. All electrons are taken to have one mean free path λ, which isn't calculated. Correlations that make electrons heavier are left out.", "These are the figures of the magnetic order that is given, and can change much with that order.", "The remaining notes are on the crystal's structure and ground state.", "r²SCAN can give a metal moments that are too large, or that the real one lacks, and can choose the wrong order.", "r²SCAN's large moments on Mn made several metals' volumes over 5% too large in our tests."], "structure": {"cell": {"a": 7.565, "b": 7.903, "c": 3.966}, "sites": [["Mn", "2a", 0, 0, 0], ["Mn", "4j", 0, 0.2641, 0.5], ["Pd", "4e", 0.25, 0.25, 0], ["Pt", "2b", 0.5, 0, 0], ["Pt", "4h", 0.2343, 0, 0.5]], "relaxed_in": "r²SCAN", "starting_structure": "a calculated one from the Open Quantum Materials Database"}, "values": {"plasma_frequency_eV": 4.28, "rms_fermi_velocity_1e5_m_per_s": 4.53, "resistivity_times_mean_free_path_1e-16_ohm_m2": 14.0, "lowest_plasma_frequency_eV": 4.13, "highest_plasma_frequency_eV": 4.37, "resistivity_times_mean_free_path_along_best_axis_1e-16_ohm_m2": 13.0, "resistivity_times_mean_free_path_along_worst_axis_1e-16_ohm_m2": 15.6, "spin_polarisation_of_current_percent": 21}, "ground_state": {"method": "r²SCAN", "program": "dft", "energy_above_hull_meV_per_atom": 15, "magnetic_order": "ferrimagnetic"}, "notes_on_the_results": {"notes": ["The plasma frequency is 4.37 eV along c, 4.33 along b and 4.13 along a, with a root mean square of 4.28.", "The resistivity times λ is 13.0 × 10⁻¹⁶ Ω m² along c, 13.8 along b and 15.6 along a, with a harmonic mean of 14.0.", "The mean plasma frequency is 3.33 eV for the majority spin and 2.68 eV for the minority spin, which add in squares. In these sums the two spins have 0.19 and 0.31 states per eV and atom, with root-mean-square velocities of 5.76 and 3.60 × 10⁵ m/s. With one relaxation time, the current's spin polarisation is 21%, in favour of the majority spin."]}, "run_times": {"this_property": ["r²SCAN single point with band energies, 6 runs (8 atoms, 800 k-points, spin-polarised): from 16 s (bands at 362 k-points) to 36 s (bands at 283 k-points) on 16 vCPUs, summing to 2.4 min.", "BoltzTraP2, band interpolation and Boltzmann transport, 3 runs (8 atoms, 14 bands): from 10 s (112 irreducible k-points) to 12 s (723 irreducible k-points) on 4 vCPUs (AMD EPYC), summing to 32 s.", "Together these used 41 vCPU-minutes."]}}